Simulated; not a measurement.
{"material": "I-4 Ni₃P(110) on Pm-3m SrMg(100)", "family": "joints between two conductors", "design": {"substrate": "SrMg", "film": "Ni3P", "fit": 1}, "method": "One abrupt interface between two stoichiometric slabs in vacuum, at 0 K, with the film strained to the substrate. Indices are on the axes of each space group's standard setting. Each crystal was relaxed beforehand in r²SCAN+rVV10 in VASP. The learned potential PET-MAD ranked its faces and endings, and with D3 chose the arrangement, and but for magnetic metals and some other magnets set the film's thinning and inner displacements and each slab's far face, which DFT holds as they are. r²SCAN+rVV10 in our DFT code (PAW, 480 eV, dipole correction) relaxed up to 6 Å on each side of the interface, and the same atoms of each slab alone, for up to three pairs of endings. The values are those of the pair with the highest work of separation less the cost of its two cuts, which is the potential's less what the bare slabs gain in DFT.", "check_against_measurements": {"summary": "The works were compared with published values for 30 pairs. The 6 pairs of solid elements, whose values rest on estimated surface energies, were 0.27 J/m² off (root mean square), but the 24 of a metal on a carbide, nitride or boride, mostly measured as liquid drops and then raised by 28% (the median by which the solid metals' calculated surface energies exceed their liquids' measured surface tensions), were 1.3 J/m² too high on average, and their differences hardly beat predicting none (1.15 against 1.26 J/m²). The work functions of 41 faces, nearly all of elements, were 0.31 eV off, and 0.11 eV too low on average. Works between other compounds, and the distance, are unchecked. About a fifth of the library was added after this comparison: most of its magnets, ordered alloys and semimetals, every crystal of over 24 atoms, and those with Pr, Nd or a noble gas.", "properties": {"work of separation": {"bar": "missed, with an error in a change of 1.18 J/m², against a bar of 0.45 and 1.44 for predicting no change", "least_change_taken_as_resolved": "1.45 J/m²"}, "contact potential": {"bar": "missed, with an error in a change of 0.41 eV, against a bar of 0.30 and 0.82 for predicting no change", "least_change_taken_as_resolved": "0.45 eV"}}}, "warnings": ["Nothing tests how far the two crystals would react in time, or whether this interface could be grown. Other faces, endings or oxygen contents can give very different values."], "caution": "Some of these results are doubtful; see the notes after them.", "substrate": {"formula": "SrMg", "space_group": "Pm-3m", "lattice_lengths_A": [4.179, 4.179, 4.179], "face": "(100)", "cells_in_the_ending": 1, "outer_planes_before_relaxing": "Mg, Sr at 2.1 Å", "on_the_relaxed_bare_face": "each element's outermost atom lies at a depth of 0.0 Å for Mg and 2.0 Å for Sr", "bare_work_function_eV": 3.42}, "film": {"formula": "Ni3P", "space_group": "I-4", "lattice_lengths_A": [8.844, 8.844, 4.317], "face": "(110)", "cells_in_the_ending": 1, "outer_planes_before_relaxing": "Ni₂, NiP at 0.4 Å, P at 1.0 Å, Ni at 1.3 Å", "on_the_relaxed_bare_face": "each element's outermost atom lies at a depth of 0.0 Å for Ni and 0.2 Å for P", "note": "The lattice lengths are the unstrained crystal's, and the bare levels the strained film's.", "bare_work_function_eV": 4.89}, "fit": "2 cells of Ni₃P(110) on 3 of SrMg(100), with [001] along [010], in 52.4 Å² and 82 atoms; the film is strained by +0.2% and −3.2% in the plane and +2.0% along its normal", "values": {"work_of_separation_J_per_m2": 2.41, "shortest_distance_across_A": 2.37, "contact_potential_eV": 1.47}, "standard_errors": {}, "definitions": {"work_of_separation_J_per_m2": "The energy to part the interface into two relaxed slabs, with the film still strained.", "shortest_distance_across_A": "The shortest distance between an atom of the substrate and one of the film.", "contact_potential_eV": "The film's work function less the substrate's, on the bare faces that join."}, "search": ["the learned potential PET-MAD, with D3's dispersion, relaxed 32 placings of 2 pairs of endings, and has a work of separation of 2.47 J/m² for this one", "SrMg ends, before relaxing and in one cell of its face, in Mg, Sr at 2.1 Å", "Ni₃P ends, before relaxing and in one cell of its face, in Ni₂, NiP at 0.4 Å, P at 1.0 Å, Ni at 1.3 Å"], "other_endings": ["in the same DFT with SrMg ending in Sr, Mg at 2.1 Å, which ranks 0.48 J/m² behind: contact potential +2.11 eV and work of separation 1.94 J/m², with a bare work function of 2.78 eV for SrMg and Ni–Sr nearest across (its joined cell's furthest atom, of Sr, moved 0.85 Å)"], "bonding": "shortest distance across 2.37 Å (Ni–Mg, the film's atom first); contacts within 1.17 times their covalent radii and 0.7 Å of both atoms' shortest: Ni–Mg 22.9 per nm² at 2.37–3.01 Å, P–Mg 5.7 per nm² at 2.47–2.76 Å, Ni–Sr 3.8 per nm² at 3.28–3.37 Å, P–Sr 1.9 per nm² at 3.32 Å", "structure": {"cell_A": [[4.179, 0.0, 0.0], [0.0, 12.537, 0.0], [0.0, 0.0, 35.84]], "symbols": "Sr Mg Sr Mg Sr Mg Sr Mg Sr Mg Sr Mg Sr Mg Sr Mg Sr Mg Ni Ni P Ni P Ni Ni Ni Ni Ni Ni P Ni P Ni Ni Ni Ni P Ni P Ni Ni Ni Ni Ni Ni P Ni P Ni Ni Ni Ni P Ni P Ni Ni Ni Ni Ni Ni P Ni P Ni Ni Ni Ni P Ni P Ni Ni Ni Ni Ni Ni P Ni P Ni Ni", "substrate_atoms": 18, "positions_from_the_learned_potential_A": [[4.18, 0.01, 6.64], [2.09, 2.09, 8.71], [4.18, 12.54, 10.77], [2.14, 1.87, 12.92], [4.15, 0.07, 15.25], [2.27, 2.53, 16.48], [4.18, 4.18, 6.64], [2.09, 6.27, 8.71], [4.18, 4.18, 10.77], [2.12, 6.5, 12.97], [0.14, 4.14, 14.47], [2.19, 5.9, 16.24], [4.18, 8.36, 6.64], [2.09, 10.45, 8.71], [4.18, 8.36, 10.77], [2.03, 10.45, 13.12], [4.09, 8.37, 15.3], [1.74, 10.47, 16.8], [0.55, 8.59, 29.2], [1.49, 11.02, 29.18], [2.64, 9.25, 29.02], [0.47, 0.8, 28.9], [2.57, 0.23, 28.56], [3.66, 10.94, 28.06], [3.61, 8.37, 27.08], [1.5, 9.66, 27.05], [1.48, 12.02, 26.71], [3.58, 0.75, 26.58], [3.62, 10.63, 25.69], [2.45, 8.77, 25.34], [0.37, 8.33, 24.73], [2.6, 12.33, 24.81], [1.46, 10.52, 24.4], [0.52, 0.42, 24.36], [2.6, 8.73, 23.03], [3.56, 11.15, 23.05], [0.51, 9.35, 22.59], [2.43, 0.78, 22.67], [0.35, 0.36, 22.04], [1.53, 11.05, 21.73], [1.5, 8.36, 20.8], [3.58, 9.63, 20.69], [3.54, 11.98, 20.34], [1.48, 0.73, 20.22], [1.58, 10.56, 19.4], [0.41, 8.68, 18.86], [2.47, 8.18, 18.21], [0.47, 12.31, 18.43], [3.66, 10.47, 18.16], [2.53, 0.35, 17.99], [2.64, 2.32, 29.2], [3.58, 4.76, 29.18], [0.55, 2.98, 29.02], [2.56, 7.07, 28.9], [0.48, 6.5, 28.56], [1.57, 4.67, 28.06], [1.52, 2.1, 27.08], [3.59, 3.39, 27.05], [3.57, 5.75, 26.71], [1.49, 7.02, 26.58], [1.53, 4.36, 25.69], [0.36, 2.5, 25.34], [2.46, 2.06, 24.73], [0.51, 6.06, 24.81], [3.55, 4.25, 24.4], [2.61, 6.69, 24.36], [0.5, 2.45, 23.05], [1.46, 4.88, 23.06], [2.59, 3.07, 22.63], [0.37, 7.07, 22.67], [2.46, 6.64, 22.09], [3.59, 4.77, 21.74], [3.57, 2.07, 20.85], [1.44, 3.36, 20.77], [1.39, 5.71, 20.48], [3.57, 7.06, 20.28], [3.59, 4.26, 19.39], [2.4, 2.43, 19.01], [0.29, 1.95, 18.26], [2.52, 6.01, 18.68], [1.42, 4.23, 18.18], [0.39, 6.6, 18.05]], "relaxed_positions_A": [[4.18, 0.01, 6.64], [2.09, 2.09, 8.71], [4.18, 12.54, 10.77], [2.11, 1.91, 12.88], [4.13, 0.07, 15.16], [2.21, 2.46, 16.45], [4.18, 4.18, 6.64], [2.09, 6.27, 8.71], [4.18, 4.18, 10.77], [2.1, 6.48, 12.96], [0.07, 4.14, 14.5], [2.12, 5.96, 16.22], [4.18, 8.36, 6.64], [2.09, 10.45, 8.71], [4.18, 8.36, 10.77], [2.03, 10.45, 13.09], [4.07, 8.39, 15.25], [1.73, 10.48, 16.79], [0.54, 8.59, 29.23], [1.49, 11.02, 29.21], [2.64, 9.25, 29.05], [0.47, 0.8, 28.93], [2.57, 0.23, 28.59], [3.65, 10.94, 28.09], [3.6, 8.37, 27.11], [1.49, 9.66, 27.08], [1.48, 12.02, 26.75], [3.57, 0.75, 26.61], [3.61, 10.63, 25.72], [2.45, 8.77, 25.37], [0.37, 8.33, 24.76], [2.6, 12.33, 24.84], [1.46, 10.52, 24.43], [0.51, 0.42, 24.39], [2.6, 8.73, 23.04], [3.56, 11.15, 23.07], [0.51, 9.35, 22.61], [2.44, 0.79, 22.69], [0.36, 0.36, 22.06], [1.54, 11.05, 21.74], [1.49, 8.35, 20.81], [3.58, 9.63, 20.7], [3.56, 11.97, 20.35], [1.49, 0.72, 20.23], [1.56, 10.56, 19.42], [0.41, 8.68, 18.85], [2.48, 8.18, 18.22], [0.47, 12.31, 18.43], [3.64, 10.48, 18.19], [2.53, 0.35, 18.01], [2.63, 2.32, 29.23], [3.58, 4.76, 29.21], [0.55, 2.98, 29.05], [2.56, 7.07, 28.93], [0.48, 6.5, 28.59], [1.56, 4.67, 28.09], [1.52, 2.1, 27.11], [3.58, 3.39, 27.08], [3.57, 5.75, 26.75], [1.48, 7.02, 26.61], [1.52, 4.36, 25.72], [0.36, 2.5, 25.37], [2.46, 2.06, 24.76], [0.51, 6.06, 24.84], [3.54, 4.25, 24.43], [2.6, 6.69, 24.39], [0.51, 2.46, 23.06], [1.46, 4.88, 23.08], [2.6, 3.07, 22.64], [0.37, 7.07, 22.69], [2.47, 6.63, 22.1], [3.6, 4.76, 21.74], [3.57, 2.06, 20.85], [1.45, 3.36, 20.77], [1.41, 5.72, 20.46], [3.57, 7.06, 20.28], [3.61, 4.24, 19.38], [2.41, 2.44, 19.0], [0.31, 1.95, 18.28], [2.55, 6.01, 18.66], [1.44, 4.24, 18.15], [0.41, 6.6, 18.07]], "largest_force_eV_per_A": 0.016}, "notes_on_the_results": {"warnings": ["In the joined cell, through much of the slab of SrMg, some distances between neighbours have changed by about 0.4 Å beyond any strain, so it may no longer have the structure that is named."]}, "run_times": ["structure search with the learned potential PET-MAD and D3 (82 atoms): 94 s on 16 vCPUs (Intel Xeon).", "r²SCAN+rVV10 relaxation of a slab in our DFT code, 3 runs (18 to 82 atoms): 26 to 1,897 s each on 16 vCPUs (AMD EPYC, Intel Xeon).", "r²SCAN+rVV10 single point of a slab in our DFT code, 3 runs (18 to 82 atoms): 28 to 1,391 s each on 16 vCPUs (AMD EPYC, Intel Xeon).", "r²SCAN+rVV10 relaxation of a slab in our DFT code, 2 runs (64 to 82 atoms): 156 to 179 s each on 16 vCPUs (Intel Xeon).", "r²SCAN+rVV10 single point of a slab in our DFT code, 2 runs (64 to 82 atoms): 184 to 404 s each on 16 vCPUs (Intel Xeon)."]}